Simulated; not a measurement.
{"formula": "SrMgCu2H6", "space_group": "C2/c", "property": "refractive index and optical absorption", "method": {"name": "r²SCAN by independent particles, moved to HSE06's gap, without excitons, local fields, phonons or spin–orbit coupling", "program": "dft", "known_error": "In our tests on 54 crystals with direct gaps over 1.2 eV, it missed the refractive index measured below the gap by 3% on average, while Abbe numbers were about a quarter too high, and absorption near the edge was often only half the measured."}, "notes": ["The onsets share the error of HSE06's gap. In our tests on 80 compounds of Cu or Ag, HSE06 missed the measured gap by 0.35 eV on average, and was usually too narrow.", "Coordinates of k are in the reciprocal axes of the conventional cell.", "The remaining notes are on the crystal's structure and ground state.", "The gap in r²SCAN is typically 20 to 30% too narrow, by our tests."], "values": {"refractive_index_at_long_wavelengths": 2.32, "electronic_permittivity": 5.36, "refractive_index_at_589_nm": 2.51, "refractive_index_at_589_nm_by_polarisation": {"at 7° from a": 2.38, "along b": 2.5, "nearly perpendicular to the ab plane": 2.63}, "birefringence_at_long_wavelengths": 0.143, "birefringence_at_589_nm": 0.25, "abbe_number": null, "onset_of_direct_absorption_at_1_per_μm_eV": 2.44, "onset_above_band_gap_eV": 0.08, "onset_of_direct_absorption_at_10_per_μm_eV": 3.3, "direct_absorption_at_589_nm_per_μm": 0, "efficiency_of_an_ideal_solar_cell_0.5_μm_thick_by_direct_absorption_percent": 11.9}, "structure": {"cell": {"a": 8.697, "b": 9.398, "c": 5.415, "beta": 105.44}, "sites": [["Sr", "4e", 0, 0.1735, 0.25], ["Mg", "4e", 0, 0.5941, 0.25], ["Cu", "8f", 0.2279, 0.0915, 0.8077], ["H", "8f", 0.0813, 0.4053, 0.1161], ["H", "8f", 0.1521, 0.2456, 0.6993], ["H", "8f", 0.1649, 0.0117, 0.038]], "relaxed_in": "r²SCAN", "starting_structure": "a calculated one from the Alexandria database"}, "ground_state": {"method": "r²SCAN", "program": "dft", "energy_above_hull_meV_per_atom": 45, "magnetic_order": "none"}, "notes_on_the_results": {"notes": ["Every transition is moved up by 0.88 eV, which makes the least direct gap 2.36 eV, as in HSE06. That is also its band gap.", "The transition across r²SCAN's least direct gap, at the zone-boundary point k = (0, 1, 0), is allowed: its Kane energy 2|p|²/m is 1.03 eV, as a mean over polarisations.", "Some polarisation reaches 1 per μm at 2.37 eV, and at 3.29 eV all of them do, a spread of 0.91 eV. The first polarisation lies perpendicular to the ab plane and the last at 12° from a, 78° apart.", "Up to 9 eV, the mean ε₂, smoothed by 0.1 eV, has a peak of 7.4 at 4.9 eV.", "The mean index rises by 0.1831 from 656 to 486 nm, for an Abbe number of 8.2, which doesn't count, since the crystal absorbs at or near those wavelengths.", "Sunlight (AM1.5G) offers 8.0 mA/cm² above the band gap of 2.36 eV, of which a film 500 nm thick on a mirror, with no reflection at its front, absorbs 6.3. With only the radiative loss of a perfect absorber with that gap, a film's efficiency would be 11.9%."]}, "run_times": {"this_property": ["HSE06 single point with band energies (20 atoms, 75 k-points, bands at 6 k-points): 15 s on 16 vCPUs (AMD EPYC).", "r²SCAN single point with independent-particle optics (20 atoms, 80 k-points, 125 bands, k·p interpolation between the k-points): 2.5 min on 4 vCPUs (Intel Xeon).", "r²SCAN single point with independent-particle optics (20 atoms, 80 k-points, 1 k-point for the optics, 35 empty bands): 40 s on 4 vCPUs (Intel Xeon).", "Together these used 17 vCPU-minutes."]}}